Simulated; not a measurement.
{"formula": "LaCo2C2", "space_group": "I4/mmm", "property": "Bader charges", "method": {"name": "r²SCAN, with Bader's analysis of the density", "program": "our DFT code", "known_error": "In our tests on over 100 crystals, our DFT code's and VASP's mean charges of an element differed by 0.01 e in the median, and by about 0.3 e at most, in perchlorates, where our DFT code's match a calculation with all the electrons."}, "notes": ["A Bader charge is not an oxidation state: in a salt it's usually smaller, and in an alloy it also counts how the atoms share the space.", "Our own script averages the atoms' charges, and gives any maximum of the density on a bond between two like atoms of a non-metal or metalloid to those atoms.", "Electrons between the atoms, as in an electride, count as an atom's unless the density has a maximum there.", "The remaining notes are on the crystal's structure and ground state.", "r²SCAN puts the magnetic metals Cr, Fe and Co too low in energy beside many of their compounds, so one that has been made can seem unstable, most of all where that element is among its competing phases."], "values": {"mean_charges_e": {"La": 1.51, "Co": 0.44, "C": -1.19}, "mean_basin_volumes_Å3": {"La": 19.4, "Co": 9.3, "C": 11.2}}, "structure": {"cell": {"a": 3.35, "c": 10.776}, "sites": [["La", "2a", 0, 0, 0], ["Co", "4d", 0, 0.5, 0.25], ["C", "4e", 0, 0, 0.3404]], "relaxed_in": "r²SCAN", "starting_structure": "a calculated one from the Alexandria database"}, "ground_state": {"method": "r²SCAN", "program": "our DFT code", "energy_above_hull_meV_per_atom": 111, "magnetic_order": "none"}, "run_times": {"this_property": ["Our DFT code, r²SCAN single point with Bader charges (5 atoms, 1,728 k-points): 15 s on 4 vCPUs (AMD EPYC)."]}}